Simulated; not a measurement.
{"formula": "Li2ZrWN4", "space_group": "Pmn2_1", "property": "spin–orbit splittings at the band edges", "method": {"name": "r²SCAN with spin–orbit coupling", "program": "dft", "known_error": "In our tests on 11 semiconductors with no atom heavier than tellurium, r²SCAN's split-off energies were typically 5% under the measured ones (in Carrier and Wei, arXiv:cond-mat/0403409), while its gaps are usually too narrow, and its spin splittings have had only one test against measurement (Sakano et al., arXiv:1205.3005)."}, "notes": ["The bands, and so the gap, were made self-consistent with spin–orbit coupling, with no atom moved.", "Coordinates of k are in the reciprocal axes of the conventional cell.", "The remaining notes are on the crystal's structure and ground state.", "The gap in r²SCAN is typically 20 to 30% too narrow, by our tests."], "values": {"r²SCAN_gap_without_the_coupling_eV": 2.48, "r²SCAN_gap_with_the_coupling_eV": 2.44, "valence_top_at": "near k = (0.5, 0.06, 0.48)", "conduction_bottom_at": "near k = (0, 0.12, 0.21)", "valence_spin_splitting_meV": 10, "valence_spin_splitting_coefficient_α_eV_Å": "under 0.05", "conduction_spin_splitting_meV": 45}, "structure": {"cell": {"a": 6.884, "b": 6.413, "c": 4.386}, "sites": [["Li", "4b", 0.2434, 0.1478, 0], ["Zr", "2a", 0, 0.6646, 0.0015], ["W", "2a", 0, 0.3174, 0.458], ["N", "2a", 0, 0.3345, 0.0351], ["N", "2a", 0, 0.6121, 0.5109], ["N", "4b", 0.2371, 0.1756, 0.5178]], "relaxed_in": "r²SCAN", "starting_structure": "a calculated one from the Alexandria database"}, "ground_state": {"method": "r²SCAN", "program": "dft", "energy_above_hull_meV_per_atom": 15, "magnetic_order": "none"}, "notes_on_the_results": {"notes": ["Without the coupling, neither edge is a threefold level that lies clear of the other bands, so no split-off energy is given.", "Spins at the valence edge: the band's two branches lie 9.9 meV apart. The edge lies 0.068 Å⁻¹ from the zone-boundary point k = (0.5, 0, 0.5), where time reversal makes them meet, and 3.0 meV higher than the band there. Near that point they have no splitting that is linear in k, or one with a coefficient under 0.05 eV Å. The fit gives about 0.042, which is too small to be resolved here.", "Spins at the conduction edge: the band's two branches lie 45 meV apart, with their spins along [1 0 0]. The edge is a valley away from the k-points at which time reversal makes them meet, so it has no linear coefficient. Of such points the band comes nearest to the edge at the zone-boundary point k = (0.5, 0, 0), 140 meV higher, near which its branches part by 2αk, with α of 0.20 eV Å along [1 0 0] and next to nothing across it."]}, "run_times": {"this_property": ["r²SCAN+SOC single point with band energies (16 atoms, 48 k-points, with a search for the band edges over many further k-points): 49 s on 16 vCPUs (Intel Xeon)."]}}